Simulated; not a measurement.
{"formula": "Zr4Mn2In5", "space_group": "P2/m", "property": "electric field gradients and quadrupole couplings", "method": {"name": "r²SCAN", "program": "dft", "known_error": "In our tests on 74 crystals, none a known magnet or with a U, 83 quadrupole couplings lay typically 10% from the measured ones, but small ones can be far off, and in four salts with nearly degenerate d orbitals Fe's Mössbauer splittings were mostly 1.6 to 3 times too large."}, "notes": ["The gradients are for atoms at rest. Vzz is the tensor's principal value of largest size. A coupling is the size of eQVzz/h, for the isotope's tabulated quadrupole moment Q (Stone, IAEA, INDC(NDS)-0833, 2021). A site's number counts its element's sites in the structure's order.", "Spin–orbit coupling is left out, which can move the gradients at and beside In. In our tests it moved some heavy elements' by next to nothing, and Bi's in Bi₂Se₃ by over half.", "The gradients are those of the magnetic state, whose order, uneven filling of the orbitals or slight distortion can give a site a gradient or an asymmetry that the structure's symmetry forbids. Where it makes a site's atoms differ, the largest is given. An NQR line leaves out the hyperfine field of that order, which would split it.", "The remaining notes are on the crystal's structure and ground state.", "r²SCAN can give a metal moments that are too large, or that the real one lacks, and can choose the wrong order."], "caution": "Some of these results are doubtful; see the notes after them.", "values": {"sites": {"Zr1": {"Vzz_1e21_V_per_m2": -6.09, "asymmetry": 0.89, "isotope": "91Zr", "quadrupole_coupling_size_MHz": 25.9, "highest_NQR_line_MHz": 6.97}, "Zr2": {"Vzz_1e21_V_per_m2": -5.97, "asymmetry": 0.62, "isotope": "91Zr", "quadrupole_coupling_size_MHz": 25.4, "highest_NQR_line_MHz": 7.16}, "Mn": {"Vzz_1e21_V_per_m2": -5.07, "asymmetry": 0.33, "isotope": "55Mn", "quadrupole_coupling_size_MHz": 40.5, "highest_NQR_line_MHz": 11.9}, "In1": {"Vzz_1e21_V_per_m2": -16.5, "asymmetry": 0.59, "Vzz_axis": "at 58° to its shortest bond (to In)", "isotope": "115In", "quadrupole_coupling_size_MHz": 308, "highest_NQR_line_MHz": 49.8}, "In2": {"Vzz_1e21_V_per_m2": -10.9, "asymmetry": 0.02, "Vzz_axis": "at 15° to its shortest bond (to Mn)", "isotope": "115In", "quadrupole_coupling_size_MHz": 204, "highest_NQR_line_MHz": 34.0}, "In3": {"Vzz_1e21_V_per_m2": -10.8, "asymmetry": 0.05, "Vzz_axis": "at 14° to its shortest bond (to Mn)", "isotope": "115In", "quadrupole_coupling_size_MHz": 202, "highest_NQR_line_MHz": 33.7}}}, "structure": {"cell": {"a": 7.559, "b": 3.334, "c": 9.276, "beta": 94.87}, "sites": [["Zr", "2m", 0.2785, 0, 0.5618], ["Zr", "2m", 0.318, 0, 0.142], ["Mn", "2n", 0.4284, 0.5, 0.369], ["In", "1b", 0, 0.5, 0], ["In", "2n", 0.0479, 0.5, 0.3262], ["In", "2n", 0.3389, 0.5, 0.8542]], "relaxed_in": "r²SCAN", "starting_structure": "a calculated one from the Open Quantum Materials Database"}, "ground_state": {"method": "r²SCAN", "program": "dft", "energy_above_hull_meV_per_atom": 53, "magnetic_order": "ferromagnetic"}, "notes_on_the_results": {"notes": ["By Löwdin's projections, In1's p orbital along the axis of Vzz holds 0.88 electrons, and the two across it 0.66 each on average; In2's p orbital along the axis of Vzz holds 0.90 electrons, and the two across it 0.72 each on average; In3's p orbital along the axis of Vzz holds 0.89 electrons, and the two across it 0.73 each on average. These counts move charge from anions to cations, so they compare only between sites with like neighbours, and to about 0.03 electron. In our tests such counts followed large changes of a gradient, but not always those of about 10%.", "At Zr1, Zr2 and Mn, a coarser mesh of k-points may change the gradient by up to a quarter, or by 0.04 × 10²¹ V/m² where it is small.", "Where the asymmetry is near 1, Vzz's sign and axis say little."]}, "run_times": {"this_property": ["r²SCAN single point with electric field gradients, 2 runs (11 atoms, spin-polarised): 46 s (400 k-points) and 2.0 min (780 k-points) on 16 vCPUs (AMD EPYC).", "r²SCAN single point (11 atoms, 480 k-points, spin-polarised): 79 s on 16 vCPUs (AMD EPYC).", "Together these used 65 vCPU-minutes."]}}